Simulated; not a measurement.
{"formula": "Cu6Ge", "space_group": "R-3m", "property": "relaxed structure and formation energy", "method": {"name": "r²SCAN", "program": "dft", "known_error": "On alloys and other crystals with few anions or none in our tests, it missed measured formation enthalpies by 0.05 eV per atom and volumes by 1.5% on average. Its competing phases and elements may have used one too. Put on one zero, their energies agreed within 0.13 meV per atom in nine of ten, but about one magnetic run in fifty ended in another state."}, "notes": ["A learned potential took the relaxation's first steps, and DFT finished it. No distortion of lower symmetry was looked for, except any that an order of spins or orbitals brings, so the crystal may be unstable against one.", "The hull is built from a list of measured and predicted phases of these elements, in the same method. Most of those were relaxed by a learned potential and then loosely by DFT, which in a few left the potential's cell as it was.", "In our tests the cohesive energies of 22 transition metals missed by 0.4 eV per atom on average, and a compound carries its elements' errors in proportion.", "The states at the Fermi level are averaged over about 0.1 eV.", "A label such as Cu1 counts that element's sites, in the structure's order.", "The formation energy is relative to fcc Cu and diamond Ge.", "Our list of phases has no other structure of this formula, so none was compared."], "caution": "Some of these results are doubtful; see the notes after them.", "values": {"formation_energy_eV_per_atom": 0.035, "energy_above_hull_meV_per_atom": 35, "cohesive_energy_eV_per_atom": 3.86, "band_gap_eV": 0.0, "states_at_fermi_level_per_eV_per_atom": 0.27, "unenhanced_sommerfeld_coefficient_mJ_per_K2_per_mol_of_atoms": 0.64, "density_g_per_cm3": 8.97, "volume_Å3_per_atom": 12.0, "magnetic_order": "none", "dimensions_of_bonding": 3, "is_polar": false, "nearest_neighbours_Å": {"Cu–Cu": 2.42, "Cu–Ge": 2.5}, "neighbours": {"Cu1": "13 Cu (7 at 2.49, 3 at 2.85 and 3 at 2.89 Å) and 1 Ge at 2.51 Å", "Cu2": "11 Cu (5 at 2.49 to 2.55 and 6 at 2.89 Å) and 3 Ge at 2.50 Å", "Cu3": "11 Cu at 2.42 to 2.85 Å and 3 Ge at 2.91 Å", "Ge": "14 Cu (6 at 2.50, 2 at 2.51 and 6 at 2.91 Å)"}, "lowest_mixture_of_other_formulas": [{"formula": "Cu", "share_of_atoms": 0.857}, {"formula": "Ge", "share_of_atoms": 0.143}], "energy_above_that_mixture_meV_per_atom": 35}, "structure": {"cell": {"a": 4.075, "c": 17.517}, "sites": [["Cu", "6c", 0, 0, 0.1434], ["Cu", "6c", 0, 0, 0.2855], ["Cu", "6c", 0, 0, 0.4311], ["Ge", "3a", 0, 0, 0]], "relaxed_in": "r²SCAN", "before_relaxation": {"source": "a calculated one from the Alexandria database", "space_group": "R-3m", "cell": {"a": 4.134, "c": 17.763}, "sites": [["Cu", "6c", 0, 0, 0.1437], ["Cu", "6c", 0, 0, 0.2858], ["Cu", "6c", 0, 0, 0.4312], ["Ge", "3a", 0, 0, 0]]}}, "notes_on_the_results": {"notes": ["In a separate calculation of its elastic constants at 0 K, a strain lowered the structure's energy, so it came out mechanically unstable. These values are for it undistorted.", "The relaxed crystal is itself among the listed phases, one from Alexandria.", "No lower state came from starting with parallel spins."]}, "run_times": {"relaxation_and_ground_state": ["The learned potential PET-MAD, first guess at the structure, which DFT may not use (7 atoms): 20 s on 4 vCPUs (AMD EPYC).", "r²SCAN single point, 5 runs (7 atoms): from 4 s (108 k-points, spin-polarised) to 13 s (1,323 k-points) on 4 vCPUs, summing to 34 s.", "r²SCAN relaxation, 2 runs (7 atoms, 6 steps): 26 s (1,323 k-points) and 36 s (500 k-points) on 4 vCPUs.", "r²SCAN single point with band energies (7 atoms, 675 k-points, bands at 264 k-points): 25 s on 4 vCPUs (Intel Xeon Platinum 8488C).", "Together these used 9.4 vCPU-minutes."]}}